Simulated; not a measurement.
{"formula": "TaNbCS2", "space_group": "P3m1", "property": "one free layer's structure and bands, and the energy to peel it off the crystal", "method": {"name": "r²SCAN+rVV10", "program": "dft", "known_error": "In our tests its exfoliation energies lay within the wide scatter of measurements for three crystals and 35% under the one measurement for a fourth, and of gapless layers only graphene has been compared, whose work function it put 0.3 eV too low."}, "notes": ["The layer is polar, so its work functions are for its lower face and then its upper one, by the heights in its structure.", "The layer's values leave out spin–orbit coupling.", "The shortest contact between the crystal's layers is S–S.", "The layer was relaxed with about 14 Å of vacuum between its images, keeping its symmetry, and wasn't tested for distortions or unstable vibrations. Its cell is converged to about 0.3% by its stress, with any steps made between relaxations in fixed cells.", "The space group and the ground state are the bulk crystal's, as are the sizes of the errors in the later notes, though their warnings about the method hold for the layer too."], "values": {"exfoliation_energy_meV_per_Å2": 25.6, "exfoliation_energy_meV_per_atom": 48, "layer_band_gap_eV": 0.0, "layer_states_at_fermi_level_per_eV_per_atom": 0.28, "layer_work_function_eV": [5.58, 5.79], "layer_step_in_vacuum_level_eV": 0.21, "layer_magnetic_order": "none", "layer_thickness_between_outermost_nuclei_Å": 5.6, "layer_strain_when_freed_percent": 0.0, "layer_spacing_in_the_crystal_Å": 8.63, "shortest_contact_between_layers_Å": 3.58}, "structure": {"free_layer": {"layer_group_in_its_standard_setting": "p3m1", "cell": {"a": 3.277, "b": 3.277, "gamma": 120.0}, "columns": ["element", "x", "y", "height_Å"], "atoms": [["Ta", 0.3333, 0.6667, -1.188], ["Nb", 0.0, 0.0, 1.18], ["C", 0.6667, 0.3333, -0.032], ["S", 0.0, 0.0, -2.8], ["S", 0.3333, 0.6667, 2.8]], "relaxed_in": "r²SCAN+rVV10"}, "bulk_crystal": {"cell": {"a": 3.277, "c": 8.632}, "sites": [["Ta", "1a", 0, 0, 0], ["Nb", "1b", "1/3", "2/3", 0.2749], ["C", "1c", "2/3", "1/3", 0.1343], ["S", "1a", 0, 0, 0.4622], ["S", "1b", "1/3", "2/3", 0.8136]], "relaxed_in": "r²SCAN+rVV10", "starting_structure": "a calculated one from the Open Quantum Materials Database"}}, "ground_state": {"method": "r²SCAN+rVV10", "program": "dft", "energy_above_hull_meV_per_atom": 31, "magnetic_order": "none"}, "run_times": {"this_property": ["r²SCAN+rVV10 single point, 7 runs (5 atoms): from 11 s (289 k-points, cell with vacuum) to 44 s (2,312 k-points) on 4 vCPUs (AMD EPYC), summing to 2.5 min.", "r²SCAN+rVV10 single point (5 atoms, 2,312 k-points): 23 s on 16 vCPUs (AMD EPYC).", "r²SCAN+rVV10 relaxation in a fixed cell (5 atoms, 289 k-points, cell with vacuum, 4 steps): 8 s on 16 vCPUs (AMD EPYC).", "r²SCAN+rVV10 single point with band energies (5 atoms, 289 k-points, bands at 172 k-points, cell with vacuum): 9 s on 16 vCPUs (AMD EPYC).", "Together these used 21 vCPU-minutes."]}}